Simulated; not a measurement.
{"step": "cyclo[CCCHCHCH]* → CHCHCHCC*", "face": "NbSi₂(10-12)", "about": "Part of a network of reactions for the thermal atomic layer deposition of NbSi2 on itself. The slab was cut from the crystal at rev-vdW-DF2's lattice (a = 4.810, c = 6.607 Å), and is 7.6 Å thick, with its lowest 52% of atoms held and Si outermost. In rev-vdW-DF2 it had the lowest surface energy, by only 1 to 3%, of 24 endings of 6 low-index faces that aren't polar, each in its smallest cell, at chemical potentials midway between those of the film's equilibria with its two neighbouring solids. In rev-vdW-DF2's tests of this slab with Cl, CO and an adatom, a finer k-mesh than the energies' moved an energy of adsorption by up to 0.006 eV (0.5%), a wider cell (where the site was the same) by 0.01 eV (1.0%), and more held layers by 0.03 eV (2.5%), where the percentages are of those energies' mean size.", "method": "Plane-wave PAW DFT in our DFT code. rev-vdW-DF2 made the structures and vibrations, from starts that learned potentials proposed, and r²SCAN+rVV10, optB88-vdW and RPBE are single points on those structures. optB88-vdW is close kin to rev-vdW-DF2, so their agreement shows little, and RPBE has no dispersion, so it binds large fragments too weakly. A star marks what is adsorbed. Each fragment is alone in its cell on a clean face, where a film that grows is crowded and rough. Energies are electronic, with no zero-point energy unless they say so. The slab is Nb27Si60, with its lowest 45 atoms held, in a cell of 1.53 nm² by 25 Å, with a dipole correction. Its k-mesh is 2×2 shifted for structures and 3×3 shifted for energies, which are extrapolated from a Gaussian smearing of 0.2 eV. Each energy had a search for lower electronic states. rev-vdW-DF2's also tested for a magnet, and the other methods have spin only where it found one. Wavenumbers are with the slab held still, so by the reduced mass the stretch of a bond to one of its atoms is too low, by up to about half where that atom is much the lighter. Reactants and products are each at their lowest found, and apart, from runs that aren't among those timed here. Atoms count as bonded within 1.22 times the sum of their covalent radii plus 0.1 Å, and hollows of different stacking aren't told apart.", "search": "The learned potential PET-MAD began 18 scans and 40 guesses with the bonds half made, and refined the lowest, which it also tried at 24 other places. Another learned potential climbed from 32 copies of the lowest tops. DFT tried 3 of the lowest paths, and a lower one may exist. Moves between sites and conformers are taken to be faster than the step. One calculator jumped between all these structures, which is the likely cause of any warning on its trajectory's energy.", "known_errors": ["Against 15 barriers of small molecules on Ru, Rh, Ir and NiAl, derived from measurements (three are those of functionals that match molecular beams, one of them RPBE), the mean absolute error was 0.41 eV (46% of the mean size) in rev-vdW-DF2, 0.50 (55%) in r²SCAN+rVV10, 0.35 (39%) in optB88-vdW and 0.16 (18%) in RPBE. On average rev-vdW-DF2 put the 7 from the gas 0.56 eV (77%) too low, the 5 splittings on the surface 0.29 eV (31%) too low and the 3 recombinations 0.28 eV (22%) too high. In rev-vdW-DF2, 29 differences between them of over 0.2 eV (0.87 on average) were 58% off, and 86% had the right sign. So rev-vdW-DF2 missed our pass mark (0.2 eV and 25%, with differences under 50% off and 85% right in sign). RPBE met it. Trends between faces are barely tested. No measured case had a halogen, a precursor or a large ligand, or was on Mo or a silicide.", "A random 162 steps were searched again on PET-MAD alone, about three times as hard and from another seed. In rev-vdW-DF2 its top was over 0.1 eV lower (about 14% of a typical barrier) in 24, and that much higher in 11. Only 10 of the lower ones were converged saddles that lead to the products, and those were at most 0.5 eV lower.", "As a test of the program alone, VASP made r²SCAN+rVV10 single points on the same structures for 1099 steps of smaller fragments without spin. Its barriers differed from our DFT code's by a mean 0.004 eV (0.6% of their mean size), and by at most 0.03."], "outcome": "The top is a saddle that was converged on DFT's forces, with a negative curvature along its mode. DFT relaxations from its two sides gave the structures before and after it. Those could stop at 0.05 eV/Å, so either may be a shelf and no true minimum.", "top_above_the_reactants_eV": {"rev-vdW-DF2": 1.82, "r²SCAN+rVV10": 2.07, "optB88-vdW": 1.74, "RPBE": 1.68, "range": "0.39 eV, 21% of their mean size (0.33 eV without RPBE)"}, "reaction_energy_eV": {"rev-vdW-DF2": -0.07, "r²SCAN+rVV10": 0.08, "optB88-vdW": -0.06, "RPBE": 0.18, "range": "0.25 eV, of values near zero (0.15 eV without RPBE)", "signs": "differ"}, "rates": {"about": "By transition-state theory, at kT/h over the highest in free energy of the top and the two sides, with no tunnelling, diffusion or count of equivalent paths. Where two fragments meet, a constant is per site, and is to be multiplied by both coverages. The adsorbate's atoms vibrate harmonically on a rigid slab, with imaginary modes and those under 50 cm⁻¹ raised to that, which understates the entropy of what is loosely bound.", "°C": [200, 300, 400], "forward": {"rev-vdW-DF2_zero_point_change_to_the_top_eV": -0.12, "rev-vdW-DF2_prefactor_over_the_top_at_300_°C_per_s": "2.9e+13", "log10_rate_constant_per_s": {"rev-vdW-DF2": [-4.8, -1.5, 0.8], "r²SCAN+rVV10": [-7.4, -3.7, -1.0], "optB88-vdW": [-3.9, -0.8, 1.4], "RPBE": [-3.2, -0.2, 1.9], "range": [4.2, 3.5, 2.9], "range_without_RPBE": [3.5, 2.9, 2.4]}}, "backward": {"rev-vdW-DF2_zero_point_change_to_the_top_eV": -0.05, "rev-vdW-DF2_prefactor_over_the_top_at_300_°C_per_s": "3.2e+13", "log10_rate_constant_per_s": {"rev-vdW-DF2": [-6.2, -2.7, -0.3], "r²SCAN+rVV10": [-7.2, -3.6, -1.0], "optB88-vdW": [-5.2, -1.9, 0.5], "RPBE": [-2.0, 0.8, 2.7], "range": [5.2, 4.4, 3.7], "range_without_RPBE": [2.0, 1.7, 1.5]}}}, "in_rev-vdW-DF2": {"apart": {"cyclo[CCCHCHCH]*": "C to 1 Nb and 1 Si (×2); C to 1 Nb (×3)", "CHCHCHCC*": "C to 1 Nb and 2 Si; C to 1 Nb and 1 Si (×2); C to 1 Nb (×2)"}, "along_the_path": {"before": {"eV_against_the_top_on_the_structures_mesh": -1.45, "parting_C1–C7_Å": 1.51, "bonded": "C to 1 Nb and 2 Si; C to 1 Nb and 1 Si; C to 1 Si"}, "top": {"eV_against_the_top_on_the_structures_mesh": 0.0, "parting_C1–C7_Å": 2.32, "bonded": "C to 1 Nb and 2 Si; C to 1 Nb and 1 Si; C to 1 Si"}, "after": {"eV_against_the_top_on_the_structures_mesh": -1.28, "parting_C1–C7_Å": 2.91, "bonded": "C to 1 Nb and 2 Si; C to 1 Nb and 1 Si; C to 2 Si"}}, "at_the_top": {"bonds_to_the_slab_Å": {"C1–Si(s)": [1.86, 2.08], "C1–Nb(s)": [2.27], "C2–Si(s)": [1.88], "C2–Nb(s)": [2.49], "C7–Si(s)": [1.87]}, "own_bonds_Å": {"C1–C2": 1.43, "C2–C3": 1.43, "C3–H4": 1.09, "C3–C5": 1.38, "C5–H6": 1.1, "C5–C7": 1.4, "C7–H8": 1.1}, "bader_charge_e": -2.58, "bader_charges_e": {"C1": -1.29, "C2": -0.75, "C3": -0.02, "H4": 0.04, "C5": -0.01, "H6": 0.05, "C7": -0.67, "H8": 0.06}, "work_function_eV": {"clean": 4.98, "with_it": 4.6}, "d_band_centre_of_the_bonded_atoms_when_clean_eV": 0.59, "largest_move_of_a_slab_atom_Å": 0.63, "wavenumbers_cm-1": "328i 93 191 266 308 366 432 537 587 641 684 749 856 873 1034 1039 1100 1202 1258 1387 1429 3010 3040 3085", "structure_Å": "C1 0.00 0.00 0.33; C2 1.24 -0.57 0.74; C3 1.95 0.06 1.81; H4 2.94 -0.30 2.11; C5 1.27 1.02 2.52; H6 1.62 1.33 3.52; C7 0.08 1.58 2.03; H8 -0.72 1.87 2.73; Nb(s) 1.22 0.46 -1.53; Si(s) -1.41 -0.76 -0.62; Si(s) -0.21 2.07 0.25; Si(s) 1.98 -1.93 -0.34"}}, "doubts": ["Some of these results are doubtful; see the notes after them."], "notes_on_the_results": {"doubts": ["cyclo[CCCHCHCH]* moves an atom of the slab by 1.22 Å, so it doesn't simply lie on the face as that was cut."]}, "run_times": ["a search for a fragment's poses with the learned potential PET-MAD (95 atoms): 983 s on 16 vCPUs (Intel Xeon).", "a search for a step's saddles with the learned potential PET-MAD (95 atoms): 921 s on 16 vCPUs (AMD EPYC).", "rev-vdW-DF2 search for a saddle and its ends in our DFT code, with the learned potential PET-MAD choosing the steps, 2 runs (95 atoms): 426 to 3,808 s each on 16 vCPUs (AMD EPYC, Intel Xeon).", "rev-vdW-DF2 relaxation of a slab in our DFT code (87 atoms): 33 s on 16 vCPUs (AMD EPYC).", "rev-vdW-DF2 single point on a slab in our DFT code, with a search for lower electronic states, 3 runs (87 to 95 atoms): 16 to 315 s each on 16 vCPUs (AMD EPYC, Intel Xeon).", "r²SCAN+rVV10 single point on a slab in our DFT code, with a search for lower electronic states, 2 runs (87 to 95 atoms): 89 to 131 s each on 16 vCPUs (AMD EPYC).", "optB88-vdW single point on a slab in our DFT code, with a search for lower electronic states, 2 runs (87 to 95 atoms): 44 to 48 s each on 16 vCPUs (AMD EPYC).", "RPBE single point on a slab in our DFT code, with a search for lower electronic states, 2 runs (87 to 95 atoms): 24 to 37 s each on 16 vCPUs (AMD EPYC).", "searches for saddles and their ends with a learned potential, and not DFT (95 atoms): 35 s on one shared H100.", "rev-vdW-DF2 force constants of an adsorbate by finite differences in our DFT code, 2 runs (95 atoms): 368 to 532 s each on 16 vCPUs (AMD EPYC, Intel Xeon)."]}